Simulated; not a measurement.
{"series": "the passivants of one Se vacancy (at Se30, a vacancy of Se) in a stack of amorphous Al₂O₃ on monolayer WSe₂, by the passivant", "what_changes": "the passivant", "about": "These values are gathered from the members' own records, and the series may have further members that aren't given here. A pair of members is compared in the methods that have both. The methods disagree on it if two put it in opposite orders, each by more than any stated margin, and it's otherwise too close to tell if one is within that margin. Signs are counted likewise. A percentage is null where the mean size is within the margin. Agreement between methods doesn't show that they're right.", "quantities": [{"quantity": "the binding energy against the free atoms or radicals, in eV, with the Fermi level at mid-gap in monolayer WSe₂", "methods_and_checks": ["Plane-wave PAW DFT, with waves that fade out about a cutoff of 510 eV and end at 561, the one k-point (¼, ¼, ¼) and 0.01 eV of Gaussian smearing. The meta-GGA r²SCAN and the screened hybrid HSE06 each relaxed all the atoms, at a fixed lattice. In this stack r²SCAN has rVV10 and HSE06 has D3(BJ), and the others have no dispersion. In the model that corrects for periodic images, the sheet has its bulk crystal's permittivities over one layer's spacing, and a further 0.6 Å of vacuum, with smoothed edges, parts it from the insulator on each side. That width was fitted to the far atoms' potentials in 58 charged states of such stacks with glasses, and in five with h-BN. The learned potential PET-MAD proposed the forms. Each defect is in its lowest held charge, and a group such as OH is whole unless a note says otherwise. A layer's band edges are calculated apart, in the same functional on a k-mesh, and lined up by the potential at its inner atoms. They are the bulk material's, and lack a thin layer's confinement, though a monolayer's are those of the lone sheet. A crystal's have r²SCAN's shift from spin–orbit coupling, which nothing else has, and a glass's lie in the tails of its bands. Against 10 measured activation energies of H₂'s reaction with dangling bonds and of the H's loss, with zero-point terms, HSE06 was 0.35 eV off on average (16% of their size). That missed our marks, but beat predicting no change between like cases. The others' mean misses were: HISS 0.36 eV (17%), r²SCAN 0.39 eV (18%). At the Si and Ge of a channel, its barriers counted from H₂ in the gas were on average 0.33 eV too low (21%), and its energies to free an H atom 0.48 eV too high (18%). Some of the measured barriers count from H₂ dissolved in the oxide, which could move that first error by 0.1 eV (6%) either way. Those are all in Si, SiGe, SiC or SiO₂, and no other material's, passivant's or step's energy was checked. r²SCAN's anharmonic X–H stretches were on average 2.6% from 12 measured ones, some of them on free surfaces. That failed our check, as it did no better between like cases than predicting no change. Against 10 measured levels of dangling bonds at Si and SiC under SiO₂, HSE06 was 0.58 eV off on average (28% of the gap). That failed our check, as it did no better between like cases than predicting no change. On Si its +1/0 levels were on average 0.31 eV too low (28%), and its 0/−1 levels 0.13 eV too high (12%). On SiC those of a C adatom over a second-layer C, which may not be the measured centre, were 2.01 eV too high (62%). Against 46 measured levels of main-group defects in bulk crystals, placed in the middle of such stacks' channels, HSE06 gave a value for 43, and was 0.13 eV off on average (7% of the gap). That missed our marks, but beat predicting no change between like cases. Against 24 measured levels of transition metals placed likewise, HSE06 was 0.18 eV off on average (13% of the gap). That passed our check. Against 9 measured levels in insulators, which are less surely assigned, HSE06 gave a value for 7, and was 0.54 eV off on average (8% of the insulator's calculated gap), mostly too low. That missed our marks, but beat predicting no change between like cases. Against 36 measured valence offsets at insulators, HSE06 was 0.73 eV off on average (36% of their size), mostly too low. That missed our marks, but beat predicting no change between like cases. HSE06's isotropic hyperfine couplings were a median of 22% from 9 measured ones. That missed our marks, but beat predicting no change between like cases."], "members": [{"member": "2 F", "note": "In HSE06's charge −2 the passivant has left the defect's own atoms, and bonds to Al106. In HSE06's charge −3 the passivant has left the defect's own atoms, and bonds to Al106. Bare: In HSE06's charge 0 and −2 the whole sheet has slid along the film, as only so small a cell allows. That is in its energy. With the passivant: In HSE06's charge 0 and −1 the whole sheet has slid along the film, as only so small a cell allows. That is in its energy.", "HSE06": 9.23, "HISS": 9.04, "r²SCAN": 9.84}, {"member": "2 H", "note": "At mid-gap HSE06 has the charge 0 when bare, and +1 with the passivant. Bare: In HSE06's charge 0 and −2 the whole sheet has slid along the film, as only so small a cell allows. That is in its energy. With the passivant: In HSE06's charge +2, +1, −1, −2 and −3 the whole sheet has slid along the film, as only so small a cell allows. That is in its energy.", "HSE06": 5.54, "HISS": 5.55, "r²SCAN": 5.35}, {"member": "F", "note": "At mid-gap HSE06 has the charge 0 when bare, and −1 with the passivant. Bare: In HSE06's charge 0 and −2 the whole sheet has slid along the film, as only so small a cell allows. That is in its energy. With the passivant: In HSE06's charge −1 the whole sheet has slid along the film, as only so small a cell allows. That is in its energy.", "HSE06": 5.25, "HISS": 5.17, "r²SCAN": 5.57}, {"member": "H", "note": "In HSE06's charge +1 the passivant has left the vacancy's neighbours, and bonds only to O116. That charge's energies and levels are those of the open vacancy with the passivant beside it. Bare: In HSE06's charge 0 and −2 the whole sheet has slid along the film, as only so small a cell allows. That is in its energy. With the passivant: In r²SCAN charge +1 lies 0.28 eV lower, by its relaxation alone, once the defect has moved to a site nearby, which isn't counted here. With the passivant: In HSE06's charge +1, −1 and −2 the whole sheet has slid along the film, as only so small a cell allows. That is in its energy.", "HSE06": 2.73, "HISS": 2.71, "r²SCAN": 2.66}, {"member": "N", "note": "At mid-gap HSE06 has the charge 0 when bare, and −1 with the passivant. Bare: In HSE06's charge 0 and −2 the whole sheet has slid along the film, as only so small a cell allows. That is in its energy. With the passivant: In HSE06's charge +1, 0 and −1 the whole sheet has slid along the film, as only so small a cell allows. That is in its energy.", "HSE06": 7.05, "HISS": 6.63, "r²SCAN": 7.04}, {"member": "O", "note": "Bare: In HSE06's charge 0 and −2 the whole sheet has slid along the film, as only so small a cell allows. That is in its energy. With the passivant: In HSE06's charge −1, −2 and −3 the whole sheet has slid along the film, as only so small a cell allows. That is in its energy. With the passivant: In HSE06 the far atoms' potential fits the model of charge −2 and −3 poorly, so its correction is less sure.", "HSE06": 7.25, "HISS": 7.03, "r²SCAN": 7.53}], "agreement": {"margin": 0.05, "all methods": {"on_each_member's_sign": {"agree": 6, "disagree": 0}, "on_each_pair's_order": {"agree": 14, "disagree": 1}}, "HISS against HSE06": {"on_each_member's_sign": {"agree": 6, "disagree": 0}, "on_each_pair's_order": {"agree": 15, "disagree": 0}, "mean_difference": -0.153, "mean_absolute_difference_as_percent_of_the_mean_size": 2.5, "mean_absolute_difference_in_changes_between_members_as_percent_of_their_mean_size": 7.1}, "r²SCAN against HSE06": {"on_each_member's_sign": {"agree": 6, "disagree": 0}, "on_each_pair's_order": {"agree": 14, "disagree": 1}, "mean_difference": 0.157, "mean_absolute_difference_as_percent_of_the_mean_size": 4.0, "mean_absolute_difference_in_changes_between_members_as_percent_of_their_mean_size": 13.6}}}, {"quantity": "the energy that passivation takes up, in eV, with atoms exchanged with their elements and the Fermi level at mid-gap in monolayer WSe₂", "methods_and_checks": ["Plane-wave PAW DFT, with waves that fade out about a cutoff of 510 eV and end at 561, the one k-point (¼, ¼, ¼) and 0.01 eV of Gaussian smearing. The meta-GGA r²SCAN and the screened hybrid HSE06 each relaxed all the atoms, at a fixed lattice. In this stack r²SCAN has rVV10 and HSE06 has D3(BJ), and the others have no dispersion. In the model that corrects for periodic images, the sheet has its bulk crystal's permittivities over one layer's spacing, and a further 0.6 Å of vacuum, with smoothed edges, parts it from the insulator on each side. That width was fitted to the far atoms' potentials in 58 charged states of such stacks with glasses, and in five with h-BN. The learned potential PET-MAD proposed the forms. Each defect is in its lowest held charge, and a group such as OH is whole unless a note says otherwise. A layer's band edges are calculated apart, in the same functional on a k-mesh, and lined up by the potential at its inner atoms. They are the bulk material's, and lack a thin layer's confinement, though a monolayer's are those of the lone sheet. A crystal's have r²SCAN's shift from spin–orbit coupling, which nothing else has, and a glass's lie in the tails of its bands. Against 10 measured activation energies of H₂'s reaction with dangling bonds and of the H's loss, with zero-point terms, HSE06 was 0.35 eV off on average (16% of their size). That missed our marks, but beat predicting no change between like cases. The others' mean misses were: HISS 0.36 eV (17%), r²SCAN 0.39 eV (18%). At the Si and Ge of a channel, its barriers counted from H₂ in the gas were on average 0.33 eV too low (21%), and its energies to free an H atom 0.48 eV too high (18%). Some of the measured barriers count from H₂ dissolved in the oxide, which could move that first error by 0.1 eV (6%) either way. Those are all in Si, SiGe, SiC or SiO₂, and no other material's, passivant's or step's energy was checked. r²SCAN's anharmonic X–H stretches were on average 2.6% from 12 measured ones, some of them on free surfaces. That failed our check, as it did no better between like cases than predicting no change. Against 10 measured levels of dangling bonds at Si and SiC under SiO₂, HSE06 was 0.58 eV off on average (28% of the gap). That failed our check, as it did no better between like cases than predicting no change. On Si its +1/0 levels were on average 0.31 eV too low (28%), and its 0/−1 levels 0.13 eV too high (12%). On SiC those of a C adatom over a second-layer C, which may not be the measured centre, were 2.01 eV too high (62%). Against 46 measured levels of main-group defects in bulk crystals, placed in the middle of such stacks' channels, HSE06 gave a value for 43, and was 0.13 eV off on average (7% of the gap). That missed our marks, but beat predicting no change between like cases. Against 24 measured levels of transition metals placed likewise, HSE06 was 0.18 eV off on average (13% of the gap). That passed our check. Against 9 measured levels in insulators, which are less surely assigned, HSE06 gave a value for 7, and was 0.54 eV off on average (8% of the insulator's calculated gap), mostly too low. That missed our marks, but beat predicting no change between like cases. Against 36 measured valence offsets at insulators, HSE06 was 0.73 eV off on average (36% of their size), mostly too low. That missed our marks, but beat predicting no change between like cases. HSE06's isotropic hyperfine couplings were a median of 22% from 9 measured ones. That missed our marks, but beat predicting no change between like cases."], "members": [{"member": "2 F", "note": "In HSE06's charge −2 the passivant has left the defect's own atoms, and bonds to Al106. In HSE06's charge −3 the passivant has left the defect's own atoms, and bonds to Al106. Bare: In HSE06's charge 0 and −2 the whole sheet has slid along the film, as only so small a cell allows. That is in its energy. With the passivant: In HSE06's charge 0 and −1 the whole sheet has slid along the film, as only so small a cell allows. That is in its energy.", "HSE06": -7.67, "HISS": -7.75, "r²SCAN": -8.12}, {"member": "2 H", "note": "At mid-gap HSE06 has the charge 0 when bare, and +1 with the passivant. Bare: In HSE06's charge 0 and −2 the whole sheet has slid along the film, as only so small a cell allows. That is in its energy. With the passivant: In HSE06's charge +2, +1, −1, −2 and −3 the whole sheet has slid along the film, as only so small a cell allows. That is in its energy.", "HSE06": -1.01, "HISS": -1.03, "r²SCAN": -0.68}, {"member": "F", "note": "At mid-gap HSE06 has the charge 0 when bare, and −1 with the passivant. Bare: In HSE06's charge 0 and −2 the whole sheet has slid along the film, as only so small a cell allows. That is in its energy. With the passivant: In HSE06's charge −1 the whole sheet has slid along the film, as only so small a cell allows. That is in its energy.", "HSE06": -4.47, "HISS": -4.52, "r²SCAN": -4.71}, {"member": "H", "note": "In HSE06's charge +1 the passivant has left the vacancy's neighbours, and bonds only to O116. That charge's energies and levels are those of the open vacancy with the passivant beside it. Bare: In HSE06's charge 0 and −2 the whole sheet has slid along the film, as only so small a cell allows. That is in its energy. With the passivant: In r²SCAN charge +1 lies 0.28 eV lower, by its relaxation alone, once the defect has moved to a site nearby, which isn't counted here. With the passivant: In HSE06's charge +1, −1 and −2 the whole sheet has slid along the film, as only so small a cell allows. That is in its energy.", "HSE06": -0.46, "HISS": -0.44, "r²SCAN": -0.32}, {"member": "N", "note": "At mid-gap HSE06 has the charge 0 when bare, and −1 with the passivant. Bare: In HSE06's charge 0 and −2 the whole sheet has slid along the film, as only so small a cell allows. That is in its energy. With the passivant: In HSE06's charge +1, 0 and −1 the whole sheet has slid along the film, as only so small a cell allows. That is in its energy.", "HSE06": -2.14, "HISS": -1.94, "r²SCAN": -2.24}, {"member": "O", "note": "Bare: In HSE06's charge 0 and −2 the whole sheet has slid along the film, as only so small a cell allows. That is in its energy. With the passivant: In HSE06's charge −1, −2 and −3 the whole sheet has slid along the film, as only so small a cell allows. That is in its energy. With the passivant: In HSE06 the far atoms' potential fits the model of charge −2 and −3 poorly, so its correction is less sure.", "HSE06": -4.54, "HISS": -4.5, "r²SCAN": -4.7}], "agreement": {"margin": 0.05, "all methods": {"on_each_member's_sign": {"agree": 6, "disagree": 0}, "on_each_pair's_order": {"agree": 14, "disagree": 0, "too_close_to_tell": 1}}, "HISS against HSE06": {"on_each_member's_sign": {"agree": 6, "disagree": 0}, "on_each_pair's_order": {"agree": 14, "disagree": 0, "too_close_to_tell": 1}, "mean_difference": 0.0183, "mean_absolute_difference_as_percent_of_the_mean_size": 2.0, "mean_absolute_difference_in_changes_between_members_as_percent_of_their_mean_size": 3.5}, "r²SCAN against HSE06": {"on_each_member's_sign": {"agree": 6, "disagree": 0}, "on_each_pair's_order": {"agree": 14, "disagree": 0, "too_close_to_tell": 1}, "mean_difference": -0.08, "mean_absolute_difference_as_percent_of_the_mean_size": 7.0, "mean_absolute_difference_in_changes_between_members_as_percent_of_their_mean_size": 10.4}}}, {"quantity": "the level 0/−1 with the passivant, in eV over the valence edge of monolayer WSe₂", "methods_and_checks": ["Plane-wave PAW DFT, with waves that fade out about a cutoff of 510 eV and end at 561, the one k-point (¼, ¼, ¼) and 0.01 eV of Gaussian smearing. The meta-GGA r²SCAN and the screened hybrid HSE06 each relaxed all the atoms, at a fixed lattice. In this stack r²SCAN has rVV10 and HSE06 has D3(BJ), and the others have no dispersion. In the model that corrects for periodic images, the sheet has its bulk crystal's permittivities over one layer's spacing, and a further 0.6 Å of vacuum, with smoothed edges, parts it from the insulator on each side. That width was fitted to the far atoms' potentials in 58 charged states of such stacks with glasses, and in five with h-BN. The learned potential PET-MAD proposed the forms. Each defect is in its lowest held charge, and a group such as OH is whole unless a note says otherwise. A layer's band edges are calculated apart, in the same functional on a k-mesh, and lined up by the potential at its inner atoms. They are the bulk material's, and lack a thin layer's confinement, though a monolayer's are those of the lone sheet. A crystal's have r²SCAN's shift from spin–orbit coupling, which nothing else has, and a glass's lie in the tails of its bands. Against 10 measured activation energies of H₂'s reaction with dangling bonds and of the H's loss, with zero-point terms, HSE06 was 0.35 eV off on average (16% of their size). That missed our marks, but beat predicting no change between like cases. The others' mean misses were: HISS 0.36 eV (17%), r²SCAN 0.39 eV (18%). At the Si and Ge of a channel, its barriers counted from H₂ in the gas were on average 0.33 eV too low (21%), and its energies to free an H atom 0.48 eV too high (18%). Some of the measured barriers count from H₂ dissolved in the oxide, which could move that first error by 0.1 eV (6%) either way. Those are all in Si, SiGe, SiC or SiO₂, and no other material's, passivant's or step's energy was checked. r²SCAN's anharmonic X–H stretches were on average 2.6% from 12 measured ones, some of them on free surfaces. That failed our check, as it did no better between like cases than predicting no change. Against 10 measured levels of dangling bonds at Si and SiC under SiO₂, HSE06 was 0.58 eV off on average (28% of the gap). That failed our check, as it did no better between like cases than predicting no change. On Si its +1/0 levels were on average 0.31 eV too low (28%), and its 0/−1 levels 0.13 eV too high (12%). On SiC those of a C adatom over a second-layer C, which may not be the measured centre, were 2.01 eV too high (62%). Against 46 measured levels of main-group defects in bulk crystals, placed in the middle of such stacks' channels, HSE06 gave a value for 43, and was 0.13 eV off on average (7% of the gap). That missed our marks, but beat predicting no change between like cases. Against 24 measured levels of transition metals placed likewise, HSE06 was 0.18 eV off on average (13% of the gap). That passed our check. Against 9 measured levels in insulators, which are less surely assigned, HSE06 gave a value for 7, and was 0.54 eV off on average (8% of the insulator's calculated gap), mostly too low. That missed our marks, but beat predicting no change between like cases. Against 36 measured valence offsets at insulators, HSE06 was 0.73 eV off on average (36% of their size), mostly too low. That missed our marks, but beat predicting no change between like cases. HSE06's isotropic hyperfine couplings were a median of 22% from 9 measured ones. That missed our marks, but beat predicting no change between like cases."], "members": [{"member": "2 F", "note": "In HSE06's charge −2 the passivant has left the defect's own atoms, and bonds to Al106. In HSE06's charge −3 the passivant has left the defect's own atoms, and bonds to Al106. Bare: In HSE06's charge 0 and −2 the whole sheet has slid along the film, as only so small a cell allows. That is in its energy. With the passivant: In HSE06's charge 0 and −1 the whole sheet has slid along the film, as only so small a cell allows. That is in its energy.", "HSE06": 1.03, "HISS": 0.95, "TASK": 0.98, "r²SCAN": 0.93}, {"member": "2 H", "note": "Bare: In HSE06's charge 0 and −2 the whole sheet has slid along the film, as only so small a cell allows. That is in its energy. With the passivant: In HSE06's charge +2, +1, −1, −2 and −3 the whole sheet has slid along the film, as only so small a cell allows. That is in its energy.", "HISS": 1.1, "TASK": 1.28, "r²SCAN": 1.1}, {"member": "F", "note": "In HSE06 these two charges are never the lowest together. Bare: In HSE06's charge 0 and −2 the whole sheet has slid along the film, as only so small a cell allows. That is in its energy. With the passivant: In HSE06's charge −1 the whole sheet has slid along the film, as only so small a cell allows. That is in its energy.", "HSE06": -0.22, "HISS": -0.08, "TASK": -0.35, "r²SCAN": -0.46}, {"member": "H", "note": "In HSE06's charge +1 the passivant has left the vacancy's neighbours, and bonds only to O116. That charge's energies and levels are those of the open vacancy with the passivant beside it. Bare: In HSE06's charge 0 and −2 the whole sheet has slid along the film, as only so small a cell allows. That is in its energy. With the passivant: In r²SCAN charge +1 lies 0.28 eV lower, by its relaxation alone, once the defect has moved to a site nearby, which isn't counted here. With the passivant: In HSE06's charge +1, −1 and −2 the whole sheet has slid along the film, as only so small a cell allows. That is in its energy.", "HSE06": 1.17, "HISS": 1.24, "TASK": 1.27, "r²SCAN": 0.98}, {"member": "N", "note": "Bare: In HSE06's charge 0 and −2 the whole sheet has slid along the film, as only so small a cell allows. That is in its energy. With the passivant: In HSE06's charge +1, 0 and −1 the whole sheet has slid along the film, as only so small a cell allows. That is in its energy.", "HSE06": 0.44, "HISS": 0.42, "TASK": 0.47, "r²SCAN": 0.3}, {"member": "O", "note": "In HSE06 these two charges are never the lowest together. Bare: In HSE06's charge 0 and −2 the whole sheet has slid along the film, as only so small a cell allows. That is in its energy. With the passivant: In HSE06's charge −1, −2 and −3 the whole sheet has slid along the film, as only so small a cell allows. That is in its energy. With the passivant: In HSE06 the far atoms' potential fits the model of charge −2 and −3 poorly, so its correction is less sure.", "HSE06": 1.88, "HISS": 2.06, "TASK": 2.57, "r²SCAN": 1.62}]}, {"quantity": "the level −1/−2 with the passivant, in eV over the valence edge of monolayer WSe₂", "methods_and_checks": ["Plane-wave PAW DFT, with waves that fade out about a cutoff of 510 eV and end at 561, the one k-point (¼, ¼, ¼) and 0.01 eV of Gaussian smearing. The meta-GGA r²SCAN and the screened hybrid HSE06 each relaxed all the atoms, at a fixed lattice. In this stack r²SCAN has rVV10 and HSE06 has D3(BJ), and the others have no dispersion. In the model that corrects for periodic images, the sheet has its bulk crystal's permittivities over one layer's spacing, and a further 0.6 Å of vacuum, with smoothed edges, parts it from the insulator on each side. That width was fitted to the far atoms' potentials in 58 charged states of such stacks with glasses, and in five with h-BN. The learned potential PET-MAD proposed the forms. Each defect is in its lowest held charge, and a group such as OH is whole unless a note says otherwise. A layer's band edges are calculated apart, in the same functional on a k-mesh, and lined up by the potential at its inner atoms. They are the bulk material's, and lack a thin layer's confinement, though a monolayer's are those of the lone sheet. A crystal's have r²SCAN's shift from spin–orbit coupling, which nothing else has, and a glass's lie in the tails of its bands. Against 10 measured activation energies of H₂'s reaction with dangling bonds and of the H's loss, with zero-point terms, HSE06 was 0.35 eV off on average (16% of their size). That missed our marks, but beat predicting no change between like cases. The others' mean misses were: HISS 0.36 eV (17%), r²SCAN 0.39 eV (18%). At the Si and Ge of a channel, its barriers counted from H₂ in the gas were on average 0.33 eV too low (21%), and its energies to free an H atom 0.48 eV too high (18%). Some of the measured barriers count from H₂ dissolved in the oxide, which could move that first error by 0.1 eV (6%) either way. Those are all in Si, SiGe, SiC or SiO₂, and no other material's, passivant's or step's energy was checked. r²SCAN's anharmonic X–H stretches were on average 2.6% from 12 measured ones, some of them on free surfaces. That failed our check, as it did no better between like cases than predicting no change. Against 10 measured levels of dangling bonds at Si and SiC under SiO₂, HSE06 was 0.58 eV off on average (28% of the gap). That failed our check, as it did no better between like cases than predicting no change. On Si its +1/0 levels were on average 0.31 eV too low (28%), and its 0/−1 levels 0.13 eV too high (12%). On SiC those of a C adatom over a second-layer C, which may not be the measured centre, were 2.01 eV too high (62%). Against 46 measured levels of main-group defects in bulk crystals, placed in the middle of such stacks' channels, HSE06 gave a value for 43, and was 0.13 eV off on average (7% of the gap). That missed our marks, but beat predicting no change between like cases. Against 24 measured levels of transition metals placed likewise, HSE06 was 0.18 eV off on average (13% of the gap). That passed our check. Against 9 measured levels in insulators, which are less surely assigned, HSE06 gave a value for 7, and was 0.54 eV off on average (8% of the insulator's calculated gap), mostly too low. That missed our marks, but beat predicting no change between like cases. Against 36 measured valence offsets at insulators, HSE06 was 0.73 eV off on average (36% of their size), mostly too low. That missed our marks, but beat predicting no change between like cases. HSE06's isotropic hyperfine couplings were a median of 22% from 9 measured ones. That missed our marks, but beat predicting no change between like cases."], "members": [{"member": "2 F", "note": "In HSE06 these two charges are never the lowest together. In HSE06's charge −2 the passivant has left the defect's own atoms, and bonds to Al106. In HSE06's charge −3 the passivant has left the defect's own atoms, and bonds to Al106. Bare: In HSE06's charge 0 and −2 the whole sheet has slid along the film, as only so small a cell allows. That is in its energy. With the passivant: In HSE06's charge 0 and −1 the whole sheet has slid along the film, as only so small a cell allows. That is in its energy."}, {"member": "2 H", "note": "Bare: In HSE06's charge 0 and −2 the whole sheet has slid along the film, as only so small a cell allows. That is in its energy. With the passivant: In HSE06's charge +2, +1, −1, −2 and −3 the whole sheet has slid along the film, as only so small a cell allows. That is in its energy.", "HSE06": 1.73, "HISS": 1.73, "TASK": 1.28, "r²SCAN": 1.29}, {"member": "F", "note": "Bare: In HSE06's charge 0 and −2 the whole sheet has slid along the film, as only so small a cell allows. That is in its energy. With the passivant: In HSE06's charge −1 the whole sheet has slid along the film, as only so small a cell allows. That is in its energy.", "HISS": 1.33, "TASK": 1.48, "r²SCAN": 1.31}, {"member": "H", "note": "In HSE06's charge +1 the passivant has left the vacancy's neighbours, and bonds only to O116. That charge's energies and levels are those of the open vacancy with the passivant beside it. Bare: In HSE06's charge 0 and −2 the whole sheet has slid along the film, as only so small a cell allows. That is in its energy. With the passivant: In r²SCAN charge +1 lies 0.28 eV lower, by its relaxation alone, once the defect has moved to a site nearby, which isn't counted here. With the passivant: In HSE06's charge +1, −1 and −2 the whole sheet has slid along the film, as only so small a cell allows. That is in its energy.", "HSE06": 2.0, "HISS": 1.95, "TASK": 2.17, "r²SCAN": 1.81}, {"member": "O", "note": "In HSE06 these two charges are never the lowest together. Bare: In HSE06's charge 0 and −2 the whole sheet has slid along the film, as only so small a cell allows. That is in its energy. With the passivant: In HSE06's charge −1, −2 and −3 the whole sheet has slid along the film, as only so small a cell allows. That is in its energy. With the passivant: In HSE06 the far atoms' potential fits the model of charge −2 and −3 poorly, so its correction is less sure."}]}, {"quantity": "the level −2/−3 with the passivant, in eV over the valence edge of monolayer WSe₂", "methods_and_checks": ["Plane-wave PAW DFT, with waves that fade out about a cutoff of 510 eV and end at 561, the one k-point (¼, ¼, ¼) and 0.01 eV of Gaussian smearing. The meta-GGA r²SCAN and the screened hybrid HSE06 each relaxed all the atoms, at a fixed lattice. In this stack r²SCAN has rVV10 and HSE06 has D3(BJ), and the others have no dispersion. In the model that corrects for periodic images, the sheet has its bulk crystal's permittivities over one layer's spacing, and a further 0.6 Å of vacuum, with smoothed edges, parts it from the insulator on each side. That width was fitted to the far atoms' potentials in 58 charged states of such stacks with glasses, and in five with h-BN. The learned potential PET-MAD proposed the forms. Each defect is in its lowest held charge, and a group such as OH is whole unless a note says otherwise. A layer's band edges are calculated apart, in the same functional on a k-mesh, and lined up by the potential at its inner atoms. They are the bulk material's, and lack a thin layer's confinement, though a monolayer's are those of the lone sheet. A crystal's have r²SCAN's shift from spin–orbit coupling, which nothing else has, and a glass's lie in the tails of its bands. Against 10 measured activation energies of H₂'s reaction with dangling bonds and of the H's loss, with zero-point terms, HSE06 was 0.35 eV off on average (16% of their size). That missed our marks, but beat predicting no change between like cases. The others' mean misses were: HISS 0.36 eV (17%), r²SCAN 0.39 eV (18%). At the Si and Ge of a channel, its barriers counted from H₂ in the gas were on average 0.33 eV too low (21%), and its energies to free an H atom 0.48 eV too high (18%). Some of the measured barriers count from H₂ dissolved in the oxide, which could move that first error by 0.1 eV (6%) either way. Those are all in Si, SiGe, SiC or SiO₂, and no other material's, passivant's or step's energy was checked. r²SCAN's anharmonic X–H stretches were on average 2.6% from 12 measured ones, some of them on free surfaces. That failed our check, as it did no better between like cases than predicting no change. Against 10 measured levels of dangling bonds at Si and SiC under SiO₂, HSE06 was 0.58 eV off on average (28% of the gap). That failed our check, as it did no better between like cases than predicting no change. On Si its +1/0 levels were on average 0.31 eV too low (28%), and its 0/−1 levels 0.13 eV too high (12%). On SiC those of a C adatom over a second-layer C, which may not be the measured centre, were 2.01 eV too high (62%). Against 46 measured levels of main-group defects in bulk crystals, placed in the middle of such stacks' channels, HSE06 gave a value for 43, and was 0.13 eV off on average (7% of the gap). That missed our marks, but beat predicting no change between like cases. Against 24 measured levels of transition metals placed likewise, HSE06 was 0.18 eV off on average (13% of the gap). That passed our check. Against 9 measured levels in insulators, which are less surely assigned, HSE06 gave a value for 7, and was 0.54 eV off on average (8% of the insulator's calculated gap), mostly too low. That missed our marks, but beat predicting no change between like cases. Against 36 measured valence offsets at insulators, HSE06 was 0.73 eV off on average (36% of their size), mostly too low. That missed our marks, but beat predicting no change between like cases. HSE06's isotropic hyperfine couplings were a median of 22% from 9 measured ones. That missed our marks, but beat predicting no change between like cases."], "members": [{"member": "2 F", "note": "In HSE06 these two charges are never the lowest together. In HSE06's charge −2 the passivant has left the defect's own atoms, and bonds to Al106. In HSE06's charge −3 the passivant has left the defect's own atoms, and bonds to Al106. Bare: In HSE06's charge 0 and −2 the whole sheet has slid along the film, as only so small a cell allows. That is in its energy. With the passivant: In HSE06's charge 0 and −1 the whole sheet has slid along the film, as only so small a cell allows. That is in its energy."}, {"member": "2 H", "note": "Bare: In HSE06's charge 0 and −2 the whole sheet has slid along the film, as only so small a cell allows. That is in its energy. With the passivant: In HSE06's charge +2, +1, −1, −2 and −3 the whole sheet has slid along the film, as only so small a cell allows. That is in its energy.", "HSE06": 2.18, "HISS": 2.25, "TASK": 2.16, "r²SCAN": 2.05}, {"member": "F", "note": "Bare: In HSE06's charge 0 and −2 the whole sheet has slid along the film, as only so small a cell allows. That is in its energy. With the passivant: In HSE06's charge −1 the whole sheet has slid along the film, as only so small a cell allows. That is in its energy.", "HSE06": 2.04, "HISS": 2.13, "TASK": 1.99, "r²SCAN": 1.82}, {"member": "O", "note": "Bare: In HSE06's charge 0 and −2 the whole sheet has slid along the film, as only so small a cell allows. That is in its energy. With the passivant: In HSE06's charge −1, −2 and −3 the whole sheet has slid along the film, as only so small a cell allows. That is in its energy. With the passivant: In HSE06 the far atoms' potential fits the model of charge −2 and −3 poorly, so its correction is less sure."}]}, {"quantity": "the level +1/0 with the passivant, in eV over the valence edge of monolayer WSe₂", "methods_and_checks": ["Plane-wave PAW DFT, with waves that fade out about a cutoff of 510 eV and end at 561, the one k-point (¼, ¼, ¼) and 0.01 eV of Gaussian smearing. The meta-GGA r²SCAN and the screened hybrid HSE06 each relaxed all the atoms, at a fixed lattice. In this stack r²SCAN has rVV10 and HSE06 has D3(BJ), and the others have no dispersion. In the model that corrects for periodic images, the sheet has its bulk crystal's permittivities over one layer's spacing, and a further 0.6 Å of vacuum, with smoothed edges, parts it from the insulator on each side. That width was fitted to the far atoms' potentials in 58 charged states of such stacks with glasses, and in five with h-BN. The learned potential PET-MAD proposed the forms. Each defect is in its lowest held charge, and a group such as OH is whole unless a note says otherwise. A layer's band edges are calculated apart, in the same functional on a k-mesh, and lined up by the potential at its inner atoms. They are the bulk material's, and lack a thin layer's confinement, though a monolayer's are those of the lone sheet. A crystal's have r²SCAN's shift from spin–orbit coupling, which nothing else has, and a glass's lie in the tails of its bands. Against 10 measured activation energies of H₂'s reaction with dangling bonds and of the H's loss, with zero-point terms, HSE06 was 0.35 eV off on average (16% of their size). That missed our marks, but beat predicting no change between like cases. The others' mean misses were: HISS 0.36 eV (17%), r²SCAN 0.39 eV (18%). At the Si and Ge of a channel, its barriers counted from H₂ in the gas were on average 0.33 eV too low (21%), and its energies to free an H atom 0.48 eV too high (18%). Some of the measured barriers count from H₂ dissolved in the oxide, which could move that first error by 0.1 eV (6%) either way. Those are all in Si, SiGe, SiC or SiO₂, and no other material's, passivant's or step's energy was checked. r²SCAN's anharmonic X–H stretches were on average 2.6% from 12 measured ones, some of them on free surfaces. That failed our check, as it did no better between like cases than predicting no change. Against 10 measured levels of dangling bonds at Si and SiC under SiO₂, HSE06 was 0.58 eV off on average (28% of the gap). That failed our check, as it did no better between like cases than predicting no change. On Si its +1/0 levels were on average 0.31 eV too low (28%), and its 0/−1 levels 0.13 eV too high (12%). On SiC those of a C adatom over a second-layer C, which may not be the measured centre, were 2.01 eV too high (62%). Against 46 measured levels of main-group defects in bulk crystals, placed in the middle of such stacks' channels, HSE06 gave a value for 43, and was 0.13 eV off on average (7% of the gap). That missed our marks, but beat predicting no change between like cases. Against 24 measured levels of transition metals placed likewise, HSE06 was 0.18 eV off on average (13% of the gap). That passed our check. Against 9 measured levels in insulators, which are less surely assigned, HSE06 gave a value for 7, and was 0.54 eV off on average (8% of the insulator's calculated gap), mostly too low. That missed our marks, but beat predicting no change between like cases. Against 36 measured valence offsets at insulators, HSE06 was 0.73 eV off on average (36% of their size), mostly too low. That missed our marks, but beat predicting no change between like cases. HSE06's isotropic hyperfine couplings were a median of 22% from 9 measured ones. That missed our marks, but beat predicting no change between like cases."], "members": [{"member": "2 H", "note": "Bare: In HSE06's charge 0 and −2 the whole sheet has slid along the film, as only so small a cell allows. That is in its energy. With the passivant: In HSE06's charge +2, +1, −1, −2 and −3 the whole sheet has slid along the film, as only so small a cell allows. That is in its energy.", "HSE06": 1.0, "HISS": 1.27, "TASK": 0.72, "r²SCAN": 0.74}, {"member": "F", "note": "In HSE06 these two charges are never the lowest together. Bare: In HSE06's charge 0 and −2 the whole sheet has slid along the film, as only so small a cell allows. That is in its energy. With the passivant: In HSE06's charge −1 the whole sheet has slid along the film, as only so small a cell allows. That is in its energy.", "HSE06": 0.8, "HISS": 0.71, "TASK": 0.7, "r²SCAN": 0.71}, {"member": "H", "note": "In HSE06's charge +1 the passivant has left the vacancy's neighbours, and bonds only to O116. That charge's energies and levels are those of the open vacancy with the passivant beside it. Bare: In HSE06's charge 0 and −2 the whole sheet has slid along the film, as only so small a cell allows. That is in its energy. With the passivant: In r²SCAN charge +1 lies 0.28 eV lower, by its relaxation alone, once the defect has moved to a site nearby, which isn't counted here. With the passivant: In HSE06's charge +1, −1 and −2 the whole sheet has slid along the film, as only so small a cell allows. That is in its energy.", "HSE06": 0.73, "HISS": 0.72, "TASK": 0.46, "r²SCAN": 0.54}, {"member": "N", "note": "Bare: In HSE06's charge 0 and −2 the whole sheet has slid along the film, as only so small a cell allows. That is in its energy. With the passivant: In HSE06's charge +1, 0 and −1 the whole sheet has slid along the film, as only so small a cell allows. That is in its energy.", "HSE06": -0.19, "HISS": -0.29, "TASK": -0.21, "r²SCAN": -0.27}], "agreement": {"margin": 0.05, "HISS against HSE06": {"on_each_member's_sign": {"agree": 4, "disagree": 0}, "on_each_pair's_order": {"agree": 5, "disagree": 0, "too_close_to_tell": 1}, "mean_difference": 0.0175, "mean_absolute_difference_as_percent_of_the_mean_size": 17.3, "mean_absolute_difference_in_changes_between_members_as_percent_of_their_mean_size": 32.7}, "TASK against HSE06": {"on_each_member's_sign": {"agree": 4, "disagree": 0}, "on_each_pair's_order": {"agree": 5, "disagree": 0, "too_close_to_tell": 1}, "mean_difference": -0.168, "mean_absolute_difference_as_percent_of_the_mean_size": 24.6, "mean_absolute_difference_in_changes_between_members_as_percent_of_their_mean_size": 26.1}, "r²SCAN against HSE06": {"on_each_member's_sign": {"agree": 4, "disagree": 0}, "on_each_pair's_order": {"agree": 5, "disagree": 0, "too_close_to_tell": 1}, "mean_difference": -0.155, "mean_absolute_difference_as_percent_of_the_mean_size": 22.8, "mean_absolute_difference_in_changes_between_members_as_percent_of_their_mean_size": 17.6}}}]}